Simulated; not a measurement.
{"formula": "NaSr3Mg8", "space_group": "R3m", "property": "orbital make-up of the electronic states", "method": {"name": "r²SCAN, with Löwdin's projections of the states", "program": "our DFT code", "known_error": "In our tests on 61 crystals, our DFT code and VASP agreed within 0.05 eV on a centre and 1 point on a share nine times in ten, but another choice of orbitals often changes a share by 10 to 60% of itself, and typically moves a centre by 0.1 eV, or by 0.3 for an early metal's d and 0.7 for a metal's p."}, "notes": ["Our DFT code projects the states on free atoms' orbitals, made orthogonal by Löwdin's method, and our own script averages over energy, so counts and shares are approximate.", "Densities of states are of both spins, and are converged to about 5%, except beside narrow peaks and in dips. Those at the Fermi level are averaged over about 0.1 eV, so beside a steep edge they take in its tail.", "The empty d shell of Sr is projected on for the shares, and not for the counts.", "The d shell of Sr is wide enough to take in part of the neighbours' states, so its weight at the Fermi level can be too high."], "caution": "Some of these results are doubtful; see the notes after them.", "structure": {"cell": {"a": 6.381, "c": 31.245}, "sites": [["Na", "3a", 0, 0, 0], ["Sr", "3a", 0, 0, 0.1235], ["Sr", "3a", 0, 0, 0.502], ["Sr", "3a", 0, 0, 0.628], ["Mg", "3a", 0, 0, 0.314], ["Mg", "3a", 0, 0, 0.8134], ["Mg", "9b", 0.1663, 0.8337, 0.3966], ["Mg", "9b", 0.1666, 0.8334, 0.8973]], "relaxed_in": "r²SCAN", "starting_structure": "a calculated one from the Alexandria database"}, "values": {"states_at_the_fermi_level_per_eV_per_atom": 0.64, "mean_states_per_eV_per_atom_in_ranges_from_the_fermi_level": {"−1.5 to 0 eV": 0.52, "−0.3 to 0 eV": 0.64, "0 to 0.3 eV": 0.66, "0 to 1.5 eV": 0.63}, "shares_at_the_fermi_level_percent": {"Sr 4d": 41, "the rest": 59}, "states_at_the_fermi_level_per_eV_per_atom_of_its_element": {"Sr 4d": 1.06}}, "ground_state": {"method": "r²SCAN", "program": "our DFT code", "energy_above_hull_meV_per_atom": 27, "magnetic_order": "none"}, "notes_on_the_results": {"notes": ["This analysis names no shell of its elements.", "Within 1.5 eV of the Fermi level the density of states, per eV and atom and averaged over about 0.1 eV, is highest (0.71) at +1.30 eV. Within 1.5 eV of the Fermi level it is lowest (0.36) at −1.05 eV.", "The rest of the states lies in shells that aren't named, such as most elements' outer s, or in no orbital, as between the atoms. At the Fermi level it is so large that the named shells are a poor description. Most metals' empty p shells aren't projected on, so their neighbours' counts and shares take in part of that weight."]}, "run_times": {"this_property": ["Our DFT code, r²SCAN single point with density of states (12 atoms, 7×7×7 k-mesh, 12×12×12 k-mesh for the density of states): 95 s on 16 vCPUs (Intel Xeon)."]}}